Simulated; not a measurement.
{"formula": "C3H10N9NaO5", "space_group": "Pc", "property": "spin–orbit splittings at the band edges", "method": {"name": "r²SCAN with spin–orbit coupling", "program": "dft", "known_error": "In our tests on 11 semiconductors with no atom heavier than tellurium, r²SCAN's split-off energies were typically 5% under the measured ones (in Carrier and Wei, arXiv:cond-mat/0403409), while its gaps are usually too narrow, and its spin splittings have had only one test against measurement (Sakano et al., arXiv:1205.3005)."}, "notes": ["The bands, and so the gap, were made self-consistent with spin–orbit coupling, with no atom moved.", "Coordinates of k are in the reciprocal axes of the conventional cell.", "The remaining notes are on the crystal's structure and ground state.", "The gap in r²SCAN+rVV10 is typically 20 to 30% too narrow, by our tests."], "values": {"r²SCAN_gap_without_the_coupling_eV": 3.16, "r²SCAN_gap_with_the_coupling_eV": 3.15, "valence_top_at": "zone-boundary point k = (0.5, 0, 0)", "conduction_bottom_at": "zone-boundary point k = (0, 0.5, 0)", "valence_spin_splitting_meV": 0, "valence_spin_splitting_coefficient_α_eV_Å": "under 0.05", "conduction_spin_splitting_meV": 0, "conduction_spin_splitting_coefficient_α_eV_Å": "under 0.05"}, "structure": {"cell": {"a": 11.634, "b": 3.438, "c": 15.037, "beta": 121.76}, "sites": [["Na", "2a", -0.0013, 0.0576, -0.0014], ["C", "2a", 0.3614, 0.247, 0.215], ["C", "2a", 0.4329, 0.3126, 0.1603], ["C", "2a", 0.5751, 0.209, 0.2104], ["O", "2a", 0.0035, 0.264, 0.749], ["O", "2a", 0.0779, 0.4236, 0.4384], ["O", "2a", 0.4331, 0.4777, 0.5213], ["O", "2a", 0.6393, 0.2953, 0.9782], ["O", "2a", 0.9026, 0.4532, 0.5469], ["N", "2a", 0.2086, 0.8846, 0.746], ["N", "2a", 0.2334, 0.1208, 0.1693], ["N", "2a", 0.3156, 0.7679, 0.8331], ["N", "2a", 0.3625, 0.4629, 0.0678], ["N", "2a", 0.4143, 0.3171, 0.3167], ["N", "2a", 0.6505, 0.1979, 0.1663], ["N", "2a", 0.6538, 0.0939, 0.3095], ["N", "2a", 0.7737, 0.0755, 0.2378], ["N", "2a", 0.7748, 0.0149, 0.3234], ["H", "2a", 0.0568, 0.4811, 0.8699], ["H", "2a", 0.0757, 0.1032, 0.7512], ["H", "2a", 0.1755, 0.4543, 0.4849], ["H", "2a", 0.3679, 0.3623, 0.4488], ["H", "2a", 0.5617, 0.4457, 0.9231], ["H", "2a", 0.6446, 0.0814, 0.938], ["H", "2a", 0.627, 0.2455, 0.09], ["H", "2a", 0.807, 0.4875, 0.0167], ["H", "2a", 0.9375, 0.4143, 0.6217], ["H", "2a", 0.9345, 0.0845, 0.7422]], "relaxed_in": "r²SCAN+rVV10", "starting_structure": "a measured one from the Crystallography Open Database"}, "ground_state": {"method": "r²SCAN+rVV10", "program": "dft", "energy_above_hull_meV_per_atom": 256, "magnetic_order": "none"}, "notes_on_the_results": {"notes": ["Without the coupling, neither edge is a threefold level that lies clear of the other bands, so no split-off energy is given.", "Spins at the valence edge: the band's two branches lie within 1 meV of each other. Near the zone-boundary point k = (0.5, 0, 0) they have no splitting that is linear in k, or one with a coefficient under 0.05 eV Å.", "Spins at the conduction edge: the band's two branches lie within 1 meV of each other. Near the zone-boundary point k = (0, 0.5, 0) they have no splitting that is linear in k, or one with a coefficient under 0.05 eV Å.", "The remaining notes are on the crystal's structure and ground state.", "Its volume ends 5% smaller than in the measured structure from which it began. The calculation leaves out thermal and zero-point expansion."]}, "run_times": {"this_property": ["r²SCAN single point, 2 runs (56 atoms): 12 s (24 k-points) and 25 s (72 k-points) on 16 vCPUs (AMD EPYC).", "r²SCAN single point with band energies, 2 runs (56 atoms, 24 k-points): 21 s (bands at 22 k-points) and 41 s (bands at 72 k-points) on 16 vCPUs (AMD EPYC).", "r²SCAN+SOC single point with band energies (56 atoms, 24 k-points, with a search for the band edges over many further k-points): 2.4 min on 16 vCPUs (AMD EPYC).", "Together these used 65 vCPU-minutes."]}}